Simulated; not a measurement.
{"formula": "CsMnCl3", "space_group": "Pm-3m", "property": "Bader charges", "method": {"name": "r²SCAN+U+rVV10 (U = 1.7 eV on Mn), with Bader's analysis of the density", "program": "our DFT code", "known_error": "In our tests on over 100 crystals, our DFT code's and VASP's mean charges of an element differed by 0.01 e in the median, and by about 0.3 e at most, in perchlorates, where our DFT code's match a calculation with all the electrons."}, "notes": ["A Bader charge is not an oxidation state: in a salt it's usually smaller, and in an alloy it also counts how the atoms share the space.", "Our own script averages the atoms' charges, and gives any maximum of the density on a bond between two like atoms of a non-metal or metalloid to those atoms.", "The remaining notes are on the crystal's structure and ground state.", "In our tests on five chlorides and bromides, the gap in r²SCAN with a U was up to 1.5 eV too narrow.", "r²SCAN+U+rVV10 can choose the wrong magnetic order, or give one to a crystal that really has none."], "structure": {"cell": {"a": 5.093}, "sites": [["Cs", "1a", 0, 0, 0], ["Mn", "1b", 0.5, 0.5, 0.5], ["Cl", "3c", 0, 0.5, 0.5]], "relaxed_in": "r²SCAN+U+rVV10 (U = 1.7 eV on Mn)", "starting_structure": "a calculated one from the Materials Cloud three-dimensional crystals database, as copied in the data set Massive Atomic Diversity"}, "values": {"mean_charges_e": {"Cs": 0.87, "Mn": 1.47, "Cl": -0.78}, "mean_basin_volumes_Å3": {"Cs": 34.4, "Mn": 11.3, "Cl": 28.8}}, "ground_state": {"method": "r²SCAN+U+rVV10", "program": "our DFT code", "energy_above_hull_meV_per_atom": 0, "magnetic_order": "antiferromagnetic"}, "run_times": {"this_property": ["Our DFT code, r²SCAN+U+rVV10 single point with Bader charges (10 atoms, 5×5×5 k-mesh, spin-polarised): 21 s on 4 vCPUs (AMD EPYC)."]}}